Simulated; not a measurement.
{"series": "A molecule breaks one of a surface atom's bonds (the etchant: HF; the proton's relay: NH₃; the surface: α-quartz SiO₂(10-10) with 7.6 vicinal silanols per nm²; the site: 1; the bond: to *O (a back bond); the atom's bonds to the solid: 3)", "what_changes": "the atom's end groups", "about": "These values are gathered from the members' own records, and the series may have further members that aren't given here. A pair of members is compared in the methods that have both. The methods disagree on it if two put it in opposite orders, each by more than any stated margin, and it's otherwise too close to tell if one is within that margin. Signs are counted likewise. A percentage is null where the mean size is within the margin. Agreement between methods doesn't show that they're right.", "quantities": [{"quantity": "the barrier from the lowest earlier minimum on the surface to the saddle, in eV", "methods_and_checks": ["Plane-wave PAW DFT on slabs in VASP 6.6.1, with no zero-point terms. A learned potential proposed the structures, r²SCAN+rVV10 converged them, and any other method is a single point on those. Where 17 saddles from the same search were set against experiments, mostly for small molecules on silicon and metals, r²SCAN+rVV10's energy from the gas was off by 0.38 eV on average (70% of their mean size), and too low in 16. Against seven measured activation energies of eliminations from silanes, halodisilanes and germanes in the gas, r²SCAN+rVV10 with zero-point terms was off by 0.18 eV on average (8%), and missed our mark on the changes between like reactions (0.28 eV off, or about 100% of their mean size). On those molecules ωB97M-V (7%) and CCSD(T) (5%) met our marks. The highest step of one atom's removal didn't predict the measured activation energies of eight whole etches of Si and SiO₂, and missed our mark. Three of those, all by halogens or their atoms, had a stage for which no path to a stable product was found, and the other five were off by 0.8 eV on average (about 80%). These checks, and any counts of repeated searches, are from calculations in our DFT code, another code. The quickest 26 of 28 steps that were searched afresh in both codes had the same sort of outcome, though in one a search found only a part of the path. Their r²SCAN+rVV10 barriers and other energies differed by a mean 0.018 eV (under 2%), and by at most 0.05 eV but for two reaction energies (0.13 and 0.28 eV), whose searches probably found different products. The other 2 weren't compared. RPBE has no dispersion term, so can put a state that dispersion binds, as it does a large adsorbed molecule, far too high. The methods' agreement is therefore also counted without it. A value “on a cluster” is a hybrid's on the slab, corrected to the named method on a cluster that is cut from it, and so isn't independent of that hybrid's."], "members": [{"member": "(OH)", "note": "Its own record lists a doubt. In its adsorbed complex a proton is shared or has passed to a base.", "r²SCAN+rVV10": 1.77, "CCSD(T) on a cluster": 1.91, "HSE06-D3(BJ)": 1.99, "rev-vdW-DF2": 1.89, "RPBE": 2.28, "ωB97M-V on a cluster": 1.87}, {"member": "F", "note": "Its own record lists a doubt. In its adsorbed complex a proton is shared or has passed to a base.", "r²SCAN+rVV10": 1.75, "CCSD(T) on a cluster": 1.88, "HSE06-D3(BJ)": 1.95, "rev-vdW-DF2": 1.89, "RPBE": 2.18, "ωB97M-V on a cluster": 1.86}], "agreement": {"margin": 0.03, "all methods but CCSD(T) on a cluster and RPBE and ωB97M-V on a cluster": {"on_each_member's_sign": {"agree": 2, "disagree": 0}, "on_each_pair's_order": {"agree": 0, "disagree": 0, "too_close_to_tell": 1}}, "all methods": {"on_each_member's_sign": {"agree": 2, "disagree": 0}, "on_each_pair's_order": {"agree": 0, "disagree": 0, "too_close_to_tell": 1}}, "HSE06-D3(BJ) against r²SCAN+rVV10": {"on_each_member's_sign": {"agree": 2, "disagree": 0}, "on_each_pair's_order": {"agree": 0, "disagree": 0, "too_close_to_tell": 1}, "mean_difference": 0.21, "mean_absolute_difference_as_percent_of_the_mean_size": 11.9, "mean_absolute_difference_in_changes_between_members_as_percent_of_their_mean_size": null}, "rev-vdW-DF2 against r²SCAN+rVV10": {"on_each_member's_sign": {"agree": 2, "disagree": 0}, "on_each_pair's_order": {"agree": 0, "disagree": 0, "too_close_to_tell": 1}, "mean_difference": 0.13, "mean_absolute_difference_as_percent_of_the_mean_size": 7.4, "mean_absolute_difference_in_changes_between_members_as_percent_of_their_mean_size": null}, "CCSD(T) on a cluster against r²SCAN+rVV10": {"on_each_member's_sign": {"agree": 2, "disagree": 0}, "on_each_pair's_order": {"agree": 0, "disagree": 0, "too_close_to_tell": 1}, "mean_difference": 0.135, "mean_absolute_difference_as_percent_of_the_mean_size": 7.7, "mean_absolute_difference_in_changes_between_members_as_percent_of_their_mean_size": null}, "RPBE against r²SCAN+rVV10": {"on_each_member's_sign": {"agree": 2, "disagree": 0}, "on_each_pair's_order": {"agree": 0, "disagree": 0, "too_close_to_tell": 1}, "mean_difference": 0.47, "mean_absolute_difference_as_percent_of_the_mean_size": 26.7, "mean_absolute_difference_in_changes_between_members_as_percent_of_their_mean_size": null}, "ωB97M-V on a cluster against r²SCAN+rVV10": {"on_each_member's_sign": {"agree": 2, "disagree": 0}, "on_each_pair's_order": {"agree": 0, "disagree": 0, "too_close_to_tell": 1}, "mean_difference": 0.105, "mean_absolute_difference_as_percent_of_the_mean_size": 6.0, "mean_absolute_difference_in_changes_between_members_as_percent_of_their_mean_size": null}}}, {"quantity": "the largest rise on the whole way from the reactants to the products, any desorption included, in eV", "methods_and_checks": ["Plane-wave PAW DFT on slabs in VASP 6.6.1, with no zero-point terms. A learned potential proposed the structures, r²SCAN+rVV10 converged them, and any other method is a single point on those. Where 17 saddles from the same search were set against experiments, mostly for small molecules on silicon and metals, r²SCAN+rVV10's energy from the gas was off by 0.38 eV on average (70% of their mean size), and too low in 16. Against seven measured activation energies of eliminations from silanes, halodisilanes and germanes in the gas, r²SCAN+rVV10 with zero-point terms was off by 0.18 eV on average (8%), and missed our mark on the changes between like reactions (0.28 eV off, or about 100% of their mean size). On those molecules ωB97M-V (7%) and CCSD(T) (5%) met our marks. The highest step of one atom's removal didn't predict the measured activation energies of eight whole etches of Si and SiO₂, and missed our mark. Three of those, all by halogens or their atoms, had a stage for which no path to a stable product was found, and the other five were off by 0.8 eV on average (about 80%). These checks, and any counts of repeated searches, are from calculations in our DFT code, another code. The quickest 26 of 28 steps that were searched afresh in both codes had the same sort of outcome, though in one a search found only a part of the path. Their r²SCAN+rVV10 barriers and other energies differed by a mean 0.018 eV (under 2%), and by at most 0.05 eV but for two reaction energies (0.13 and 0.28 eV), whose searches probably found different products. The other 2 weren't compared. RPBE has no dispersion term, so can put a state that dispersion binds, as it does a large adsorbed molecule, far too high. The methods' agreement is therefore also counted without it. A value “on a cluster” is a hybrid's on the slab, corrected to the named method on a cluster that is cut from it, and so isn't independent of that hybrid's."], "members": [{"member": "(OH)", "note": "Its own record lists a doubt. In its adsorbed complex a proton is shared or has passed to a base. It includes the relay's own desorption. In r²SCAN+rVV10 its surface after the step lies 0.75 eV above the lowest product found, so a better way to the gas may need up to that much less.", "r²SCAN+rVV10": 2.12, "CCSD(T) on a cluster": 2.04, "HSE06-D3(BJ)": 2.21, "rev-vdW-DF2": 2.29, "RPBE": 2.28, "ωB97M-V on a cluster": 2.09}, {"member": "F", "note": "Its own record lists a doubt. In its adsorbed complex a proton is shared or has passed to a base. It includes the relay's own desorption. In r²SCAN+rVV10 its surface after the step lies 0.44 eV above the lowest product found, so a better way to the gas may need up to that much less.", "r²SCAN+rVV10": 2.12, "CCSD(T) on a cluster": 2.03, "HSE06-D3(BJ)": 2.21, "rev-vdW-DF2": 2.26, "RPBE": 2.18, "ωB97M-V on a cluster": 2.08}], "agreement": {"margin": 0.03, "all methods but CCSD(T) on a cluster and RPBE and ωB97M-V on a cluster": {"on_each_member's_sign": {"agree": 2, "disagree": 0}, "on_each_pair's_order": {"agree": 0, "disagree": 0, "too_close_to_tell": 1}}, "all methods": {"on_each_member's_sign": {"agree": 2, "disagree": 0}, "on_each_pair's_order": {"agree": 0, "disagree": 0, "too_close_to_tell": 1}}, "HSE06-D3(BJ) against r²SCAN+rVV10": {"on_each_member's_sign": {"agree": 2, "disagree": 0}, "on_each_pair's_order": {"agree": 0, "disagree": 0, "too_close_to_tell": 1}, "mean_difference": 0.09, "mean_absolute_difference_as_percent_of_the_mean_size": 4.2, "mean_absolute_difference_in_changes_between_members_as_percent_of_their_mean_size": null}, "rev-vdW-DF2 against r²SCAN+rVV10": {"on_each_member's_sign": {"agree": 2, "disagree": 0}, "on_each_pair's_order": {"agree": 0, "disagree": 0, "too_close_to_tell": 1}, "mean_difference": 0.155, "mean_absolute_difference_as_percent_of_the_mean_size": 7.3, "mean_absolute_difference_in_changes_between_members_as_percent_of_their_mean_size": null}, "CCSD(T) on a cluster against r²SCAN+rVV10": {"on_each_member's_sign": {"agree": 2, "disagree": 0}, "on_each_pair's_order": {"agree": 0, "disagree": 0, "too_close_to_tell": 1}, "mean_difference": -0.085, "mean_absolute_difference_as_percent_of_the_mean_size": 4.0, "mean_absolute_difference_in_changes_between_members_as_percent_of_their_mean_size": null}, "RPBE against r²SCAN+rVV10": {"on_each_member's_sign": {"agree": 2, "disagree": 0}, "on_each_pair's_order": {"agree": 0, "disagree": 0, "too_close_to_tell": 1}, "mean_difference": 0.11, "mean_absolute_difference_as_percent_of_the_mean_size": 5.2, "mean_absolute_difference_in_changes_between_members_as_percent_of_their_mean_size": null}, "ωB97M-V on a cluster against r²SCAN+rVV10": {"on_each_member's_sign": {"agree": 2, "disagree": 0}, "on_each_pair's_order": {"agree": 0, "disagree": 0, "too_close_to_tell": 1}, "mean_difference": -0.035, "mean_absolute_difference_as_percent_of_the_mean_size": 1.7, "mean_absolute_difference_in_changes_between_members_as_percent_of_their_mean_size": null}}}, {"quantity": "the saddle's energy from the gas, in eV", "methods_and_checks": ["Plane-wave PAW DFT on slabs in VASP 6.6.1, with no zero-point terms. A learned potential proposed the structures, r²SCAN+rVV10 converged them, and any other method is a single point on those. Where 17 saddles from the same search were set against experiments, mostly for small molecules on silicon and metals, r²SCAN+rVV10's energy from the gas was off by 0.38 eV on average (70% of their mean size), and too low in 16. Against seven measured activation energies of eliminations from silanes, halodisilanes and germanes in the gas, r²SCAN+rVV10 with zero-point terms was off by 0.18 eV on average (8%), and missed our mark on the changes between like reactions (0.28 eV off, or about 100% of their mean size). On those molecules ωB97M-V (7%) and CCSD(T) (5%) met our marks. The highest step of one atom's removal didn't predict the measured activation energies of eight whole etches of Si and SiO₂, and missed our mark. Three of those, all by halogens or their atoms, had a stage for which no path to a stable product was found, and the other five were off by 0.8 eV on average (about 80%). These checks, and any counts of repeated searches, are from calculations in our DFT code, another code. The quickest 26 of 28 steps that were searched afresh in both codes had the same sort of outcome, though in one a search found only a part of the path. Their r²SCAN+rVV10 barriers and other energies differed by a mean 0.018 eV (under 2%), and by at most 0.05 eV but for two reaction energies (0.13 and 0.28 eV), whose searches probably found different products. The other 2 weren't compared. RPBE has no dispersion term, so can put a state that dispersion binds, as it does a large adsorbed molecule, far too high. The methods' agreement is therefore also counted without it. A value “on a cluster” is a hybrid's on the slab, corrected to the named method on a cluster that is cut from it, and so isn't independent of that hybrid's."], "members": [{"member": "(OH)", "note": "Its own record lists a doubt. In its adsorbed complex a proton is shared or has passed to a base.", "r²SCAN+rVV10": -0.06, "CCSD(T) on a cluster": 0.39, "HSE06-D3(BJ)": 0.26, "rev-vdW-DF2": 0.14, "RPBE": 1.32, "ωB97M-V on a cluster": 0.25}, {"member": "F", "note": "Its own record lists a doubt. In its adsorbed complex a proton is shared or has passed to a base.", "r²SCAN+rVV10": -0.35, "CCSD(T) on a cluster": 0.08, "HSE06-D3(BJ)": -0.03, "rev-vdW-DF2": -0.16, "RPBE": 0.92, "ωB97M-V on a cluster": -0.05}], "agreement": {"margin": 0.03, "all methods but CCSD(T) on a cluster and RPBE and ωB97M-V on a cluster": {"on_each_member's_sign": {"agree": 0, "disagree": 1, "too_close_to_tell": 1}, "on_each_pair's_order": {"agree": 1, "disagree": 0}}, "all methods": {"on_each_member's_sign": {"agree": 0, "disagree": 2}, "on_each_pair's_order": {"agree": 1, "disagree": 0}}, "HSE06-D3(BJ) against r²SCAN+rVV10": {"on_each_member's_sign": {"agree": 0, "disagree": 1, "too_close_to_tell": 1}, "on_each_pair's_order": {"agree": 1, "disagree": 0}, "mean_difference": 0.32, "mean_absolute_difference_as_percent_of_the_mean_size": 156.1, "mean_absolute_difference_in_changes_between_members_as_percent_of_their_mean_size": 0.0}, "rev-vdW-DF2 against r²SCAN+rVV10": {"on_each_member's_sign": {"agree": 1, "disagree": 1}, "on_each_pair's_order": {"agree": 1, "disagree": 0}, "mean_difference": 0.195, "mean_absolute_difference_as_percent_of_the_mean_size": 95.1, "mean_absolute_difference_in_changes_between_members_as_percent_of_their_mean_size": 3.4}, "CCSD(T) on a cluster against r²SCAN+rVV10": {"on_each_member's_sign": {"agree": 0, "disagree": 2}, "on_each_pair's_order": {"agree": 1, "disagree": 0}, "mean_difference": 0.44, "mean_absolute_difference_as_percent_of_the_mean_size": 214.6, "mean_absolute_difference_in_changes_between_members_as_percent_of_their_mean_size": 6.9}, "RPBE against r²SCAN+rVV10": {"on_each_member's_sign": {"agree": 0, "disagree": 2}, "on_each_pair's_order": {"agree": 1, "disagree": 0}, "mean_difference": 1.33, "mean_absolute_difference_as_percent_of_the_mean_size": 646.3, "mean_absolute_difference_in_changes_between_members_as_percent_of_their_mean_size": 37.9}, "ωB97M-V on a cluster against r²SCAN+rVV10": {"on_each_member's_sign": {"agree": 1, "disagree": 1}, "on_each_pair's_order": {"agree": 1, "disagree": 0}, "mean_difference": 0.305, "mean_absolute_difference_as_percent_of_the_mean_size": 148.8, "mean_absolute_difference_in_changes_between_members_as_percent_of_their_mean_size": 3.4}}}, {"quantity": "the adsorption energy, in eV", "methods_and_checks": ["Plane-wave PAW DFT on slabs in VASP 6.6.1, with no zero-point terms. A learned potential proposed the structures, r²SCAN+rVV10 converged them, and any other method is a single point on those. Where 17 saddles from the same search were set against experiments, mostly for small molecules on silicon and metals, r²SCAN+rVV10's energy from the gas was off by 0.38 eV on average (70% of their mean size), and too low in 16. Against seven measured activation energies of eliminations from silanes, halodisilanes and germanes in the gas, r²SCAN+rVV10 with zero-point terms was off by 0.18 eV on average (8%), and missed our mark on the changes between like reactions (0.28 eV off, or about 100% of their mean size). On those molecules ωB97M-V (7%) and CCSD(T) (5%) met our marks. The highest step of one atom's removal didn't predict the measured activation energies of eight whole etches of Si and SiO₂, and missed our mark. Three of those, all by halogens or their atoms, had a stage for which no path to a stable product was found, and the other five were off by 0.8 eV on average (about 80%). These checks, and any counts of repeated searches, are from calculations in our DFT code, another code. The quickest 26 of 28 steps that were searched afresh in both codes had the same sort of outcome, though in one a search found only a part of the path. Their r²SCAN+rVV10 barriers and other energies differed by a mean 0.018 eV (under 2%), and by at most 0.05 eV but for two reaction energies (0.13 and 0.28 eV), whose searches probably found different products. The other 2 weren't compared. RPBE has no dispersion term, so can put a state that dispersion binds, as it does a large adsorbed molecule, far too high. The methods' agreement is therefore also counted without it. A value “on a cluster” is a hybrid's on the slab, corrected to the named method on a cluster that is cut from it, and so isn't independent of that hybrid's."], "members": [{"member": "(OH)", "note": "Its own record lists a doubt. In its adsorbed complex a proton is shared or has passed to a base.", "r²SCAN+rVV10": -1.83, "CCSD(T) on a cluster": -1.52, "HSE06-D3(BJ)": -1.73, "rev-vdW-DF2": -1.76, "RPBE": -0.96, "ωB97M-V on a cluster": -1.63}, {"member": "F", "note": "Its own record lists a doubt. In its adsorbed complex a proton is shared or has passed to a base.", "r²SCAN+rVV10": -2.1, "CCSD(T) on a cluster": -1.81, "HSE06-D3(BJ)": -1.98, "rev-vdW-DF2": -2.05, "RPBE": -1.26, "ωB97M-V on a cluster": -1.91}], "agreement": {"margin": 0.03, "all methods but CCSD(T) on a cluster and RPBE and ωB97M-V on a cluster": {"on_each_member's_sign": {"agree": 2, "disagree": 0}, "on_each_pair's_order": {"agree": 1, "disagree": 0}}, "all methods": {"on_each_member's_sign": {"agree": 2, "disagree": 0}, "on_each_pair's_order": {"agree": 1, "disagree": 0}}, "HSE06-D3(BJ) against r²SCAN+rVV10": {"on_each_member's_sign": {"agree": 2, "disagree": 0}, "on_each_pair's_order": {"agree": 1, "disagree": 0}, "mean_difference": 0.11, "mean_absolute_difference_as_percent_of_the_mean_size": 5.6, "mean_absolute_difference_in_changes_between_members_as_percent_of_their_mean_size": 7.4}, "rev-vdW-DF2 against r²SCAN+rVV10": {"on_each_member's_sign": {"agree": 2, "disagree": 0}, "on_each_pair's_order": {"agree": 1, "disagree": 0}, "mean_difference": 0.06, "mean_absolute_difference_as_percent_of_the_mean_size": 3.1, "mean_absolute_difference_in_changes_between_members_as_percent_of_their_mean_size": 7.4}, "CCSD(T) on a cluster against r²SCAN+rVV10": {"on_each_member's_sign": {"agree": 2, "disagree": 0}, "on_each_pair's_order": {"agree": 1, "disagree": 0}, "mean_difference": 0.3, "mean_absolute_difference_as_percent_of_the_mean_size": 15.3, "mean_absolute_difference_in_changes_between_members_as_percent_of_their_mean_size": 7.4}, "RPBE against r²SCAN+rVV10": {"on_each_member's_sign": {"agree": 2, "disagree": 0}, "on_each_pair's_order": {"agree": 1, "disagree": 0}, "mean_difference": 0.855, "mean_absolute_difference_as_percent_of_the_mean_size": 43.5, "mean_absolute_difference_in_changes_between_members_as_percent_of_their_mean_size": 11.1}, "ωB97M-V on a cluster against r²SCAN+rVV10": {"on_each_member's_sign": {"agree": 2, "disagree": 0}, "on_each_pair's_order": {"agree": 1, "disagree": 0}, "mean_difference": 0.195, "mean_absolute_difference_as_percent_of_the_mean_size": 9.9, "mean_absolute_difference_in_changes_between_members_as_percent_of_their_mean_size": 3.7}}}, {"quantity": "the reaction energy, in eV", "methods_and_checks": ["Plane-wave PAW DFT on slabs in VASP 6.6.1, with no zero-point terms. A learned potential proposed the structures, r²SCAN+rVV10 converged them, and any other method is a single point on those. Where 17 saddles from the same search were set against experiments, mostly for small molecules on silicon and metals, r²SCAN+rVV10's energy from the gas was off by 0.38 eV on average (70% of their mean size), and too low in 16. Against seven measured activation energies of eliminations from silanes, halodisilanes and germanes in the gas, r²SCAN+rVV10 with zero-point terms was off by 0.18 eV on average (8%), and missed our mark on the changes between like reactions (0.28 eV off, or about 100% of their mean size). On those molecules ωB97M-V (7%) and CCSD(T) (5%) met our marks. The highest step of one atom's removal didn't predict the measured activation energies of eight whole etches of Si and SiO₂, and missed our mark. Three of those, all by halogens or their atoms, had a stage for which no path to a stable product was found, and the other five were off by 0.8 eV on average (about 80%). These checks, and any counts of repeated searches, are from calculations in our DFT code, another code. The quickest 26 of 28 steps that were searched afresh in both codes had the same sort of outcome, though in one a search found only a part of the path. Their r²SCAN+rVV10 barriers and other energies differed by a mean 0.018 eV (under 2%), and by at most 0.05 eV but for two reaction energies (0.13 and 0.28 eV), whose searches probably found different products. The other 2 weren't compared. RPBE has no dispersion term, so can put a state that dispersion binds, as it does a large adsorbed molecule, far too high. The methods' agreement is therefore also counted without it. A value “on a cluster” is a hybrid's on the slab, corrected to the named method on a cluster that is cut from it, and so isn't independent of that hybrid's."], "members": [{"member": "(OH)", "note": "Its own record lists a doubt. In its adsorbed complex a proton is shared or has passed to a base. It's to the lowest product found, which is at another bond or site than the path. The path's own is +0.29 eV in r²SCAN+rVV10.", "r²SCAN+rVV10": -0.46, "HSE06-D3(BJ)": -0.31, "rev-vdW-DF2": -0.36, "RPBE": -0.11}, {"member": "F", "note": "Its own record lists a doubt. In its adsorbed complex a proton is shared or has passed to a base. It's to the lowest product found, which is at another bond or site than the path. The path's own is +0.02 eV in r²SCAN+rVV10.", "r²SCAN+rVV10": -0.42, "HSE06-D3(BJ)": -0.27, "rev-vdW-DF2": -0.3, "RPBE": -0.09}], "agreement": {"margin": 0.03, "all methods but RPBE": {"on_each_member's_sign": {"agree": 2, "disagree": 0}, "on_each_pair's_order": {"agree": 1, "disagree": 0}}, "all methods": {"on_each_member's_sign": {"agree": 2, "disagree": 0}, "on_each_pair's_order": {"agree": 0, "disagree": 0, "too_close_to_tell": 1}}, "HSE06-D3(BJ) against r²SCAN+rVV10": {"on_each_member's_sign": {"agree": 2, "disagree": 0}, "on_each_pair's_order": {"agree": 1, "disagree": 0}, "mean_difference": 0.15, "mean_absolute_difference_as_percent_of_the_mean_size": 34.1, "mean_absolute_difference_in_changes_between_members_as_percent_of_their_mean_size": 0.0}, "rev-vdW-DF2 against r²SCAN+rVV10": {"on_each_member's_sign": {"agree": 2, "disagree": 0}, "on_each_pair's_order": {"agree": 1, "disagree": 0}, "mean_difference": 0.11, "mean_absolute_difference_as_percent_of_the_mean_size": 25.0, "mean_absolute_difference_in_changes_between_members_as_percent_of_their_mean_size": 50.0}, "RPBE against r²SCAN+rVV10": {"on_each_member's_sign": {"agree": 2, "disagree": 0}, "on_each_pair's_order": {"agree": 0, "disagree": 0, "too_close_to_tell": 1}, "mean_difference": 0.34, "mean_absolute_difference_as_percent_of_the_mean_size": 77.3, "mean_absolute_difference_in_changes_between_members_as_percent_of_their_mean_size": 50.0}}}]}